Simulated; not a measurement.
{"formula": "NiPt", "space_group": "Cmmm", "property": "Bader charges", "method": {"name": "r²SCAN, with Bader's analysis of the density", "program": "our DFT code", "known_error": "In our tests on over 100 crystals, our DFT code's and VASP's mean charges of an element differed by 0.01 e in the median, and by about 0.3 e at most, in perchlorates, where our DFT code's match a calculation with all the electrons."}, "notes": ["Sites are numbered by element in the order of the structure's list, and are given only where an element's atoms differ by 0.05 e or more.", "A Bader charge is not an oxidation state: in a salt it's usually smaller, and in an alloy it also counts how the atoms share the space.", "Our own script averages the atoms' charges, and gives any maximum of the density on a bond between two like atoms of a non-metal or metalloid to those atoms.", "Electrons between the atoms, as in an electride, count as an atom's unless the density has a maximum there.", "The values leave out spin–orbit coupling.", "The remaining notes are on the crystal's structure and ground state.", "r²SCAN can give a metal moments that are too large, or that the real one lacks, and can choose the wrong order."], "caution": "The crystal's structure or ground state is in some doubt; see the notes after the results.", "values": {"mean_charges_e": {"Ni": 0.26, "Pt": -0.26}, "charges_of_unlike_sites_e": {"Pt1": -0.29, "Pt2": -0.23}, "mean_basin_volumes_Å3": {"Ni": 10.9, "Pt": 15.7}}, "structure": {"cell": {"a": 7.452, "b": 10.582, "c": 2.696}, "sites": [["Ni", "4g", 0.2367, 0, 0], ["Ni", "4j", 0, 0.116, 0.5], ["Pt", "4e", 0.25, 0.25, 0], ["Pt", "4j", 0, 0.3771, 0.5]], "relaxed_in": "r²SCAN", "starting_structure": "a calculated one from the Alexandria database"}, "ground_state": {"method": "r²SCAN", "program": "our DFT code", "energy_above_hull_meV_per_atom": 105, "magnetic_order": "ferromagnetic"}, "notes_on_the_results": {"notes": ["The remaining notes are on the crystal's structure and ground state.", "The crystal lies 105 meV per atom above another structure of this formula, one from the Materials Project in space group P4/mmm."]}, "run_times": {"this_property": ["Our DFT code, r²SCAN single point with Bader charges (8 atoms, 864 k-points, spin-polarised): 1.8 min on 16 vCPUs (Intel Xeon)."]}}